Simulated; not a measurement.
{"formula": "SrRu2Sn3", "space_group": "Cmcm", "property": "Mössbauer parameters", "of": {"nucleus": "119Sn"}, "method": {"name": "r²SCAN", "program": "dft", "known_error": "In our tests its isomer shifts missed 27 measured ones by 0.12 mm/s on average, and its splittings were typically a quarter off, and too large for tin(II)."}, "notes": ["The parameters are for atoms at rest. Velocities are for the γ ray of 23.87 keV. The splitting has the sign of eQVzz, for the excited level's tabulated quadrupole moment Q of −132 mb (Stone, IAEA, INDC(NDS)-0833, 2021). A site's number counts its element's sites in the structure's order.", "The isomer shift is against CaSnO₃ or SnO₂, from the density at the nucleus by a straight line that is fitted to the measured shifts of 27 sites. How well it ranks similar crystals hasn't been tested.", "Spin–orbit coupling is left out, which can move the gradients at and beside Sn. In our tests it moved some heavy elements' by next to nothing, and Bi's in Bi₂Se₃ by over half.", "Where the asymmetry is near 1, the signs and Vzz's axis say little."], "values": {"sites": {"Sn1": {"isomer_shift_mm_per_s": 1.64, "quadrupole_splitting_mm_per_s": -2.27, "Vzz_1e21_V_per_m2": 24.9, "asymmetry": 0.8, "Vzz_axis": "along b"}, "Sn2": {"isomer_shift_mm_per_s": 1.73, "quadrupole_splitting_mm_per_s": 1.36, "Vzz_1e21_V_per_m2": -14.7, "asymmetry": 0.85, "Vzz_axis": "at 41° to its shortest bond (to Ru)"}}, "mean_isomer_shift_mm_per_s": 1.7}, "structure": {"cell": {"a": 10.535, "b": 8.414, "c": 6.048}, "sites": [["Sr", "4c", 0, 0.1353, 0.25], ["Ru", "8e", 0.2948, 0, 0], ["Sn", "4c", 0, 0.5178, 0.25], ["Sn", "8g", 0.1835, 0.7823, 0.25]], "relaxed_in": "r²SCAN", "starting_structure": "a calculated one from the Alexandria database"}, "ground_state": {"method": "r²SCAN", "program": "dft", "energy_above_hull_meV_per_atom": 97, "magnetic_order": "none"}, "notes_on_the_results": {"notes": ["By Löwdin's projections, Sn1's valence shell holds 1.24 s and 2.59 p electrons, of which the p orbital along the axis of Vzz holds 0.78 electrons, and the two across it 0.91 each on average; Sn2's valence shell holds 1.30 s and 2.68 p electrons, of which the p orbital along the axis of Vzz holds 0.95 electrons, and the two across it 0.86 each on average. These counts move charge from anions to cations, so they compare only between sites with like neighbours, and to about 0.03 electron. In our tests an imbalance of under 0.2 electron followed the gradient poorly. In a few test crystals an s electron was worth about +3.6 mm/s of shift, and a p electron −0.4."]}, "run_times": {"this_property": ["r²SCAN single point with electric field gradients, 2 runs (12 atoms): 9 s (336 k-points) and 18 s (672 k-points) on 16 vCPUs (Intel Xeon).", "r²SCAN single point (12 atoms, 336 k-points): 20 s on 16 vCPUs (Intel Xeon).", "Together these used 13 vCPU-minutes."]}}